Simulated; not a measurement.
{"material": "amorphous Nb₃₅Ta₇Te₅₈ oxide", "nominal_atomic_percent": {"Nb": 10.9, "O": 68.85, "Ta": 2.18, "Te": 18.07}, "how_its_cells_were_made": "The learned potential PET-MAD-S 1.6 cooled 6 melts of about 100 atoms (starting temperature 3000 to 3700 K) at 66 to 82 K/ps, with its pressure corrected to DFT's, to 45% of their starting temperature, and then to 300 K in a few ps. VASP, in r²SCAN+rVV10 without spin, then relaxed each glass's atoms and volume at 0 K. Springs kept the hot anions from pairing. So fast a quench leaves more disorder than a real glass has, and the composition may really crystallise or unmix.", "cell": "Number 1 of 6. One cell's values scatter about the glass's.", "atoms_in_the_cell": {"Nb": 10, "O": 66, "Ta": 2, "Te": 18}, "structure": {"method": "A learned potential's quench, last relaxed in r²SCAN+rVV10 by our DFT code.", "cubic_cell_side_angstrom": 11.138, "positions_angstrom": {"Nb": [[8.62, 9.99, 1.42], [5.88, 5.25, 10.3], [1.7, 8.59, 6.39], [1.67, 4.65, 9.93], [5.6, 1.65, 5.76], [2.26, 0.1, 4.77], [2.67, 2.75, 3.22], [5.31, 4.51, 3.87], [8.06, 6.05, 3.01], [11.1, 2.2, 4.79]], "O": [[1.49, 10.75, 6.65], [8.97, 3.32, 8.36], [1.43, 8.82, 8.39], [0.54, 7.13, 2.27], [5.65, 8.71, 8.46], [6.24, 9.22, 4.16], [6.88, 4.46, 2.74], [8.86, 6.71, 7.57], [9.39, 2.33, 3.87], [1.98, 9.32, 4.61], [5.92, 0.09, 9.5], [5.44, 6.54, 0.6], [2.5, 4.12, 8.22], [4.45, 5.69, 5.1], [7.73, 1.85, 10.5], [7.4, 8.34, 1.52], [1.43, 0.02, 10.92], [1.22, 5.0, 0.93], [10.37, 1.66, 10.14], [6.08, 11.03, 6.77], [1.07, 6.31, 9.18], [8.76, 10.06, 3.38], [10.13, 8.88, 1.06], [4.16, 0.11, 0.82], [4.47, 8.78, 1.6], [5.39, 1.93, 1.98], [5.11, 3.69, 9.21], [10.73, 4.41, 10.23], [7.15, 2.12, 6.96], [8.06, 8.97, 7.93], [0.1, 4.17, 5.62], [1.49, 6.68, 6.06], [4.33, 2.76, 4.33], [3.66, 4.48, 2.7], [9.17, 6.29, 1.5], [7.21, 6.98, 9.89], [10.2, 10.56, 8.21], [1.98, 2.11, 5.13], [3.23, 5.37, 10.53], [3.44, 9.45, 10.21], [2.89, 2.55, 1.25], [6.29, 7.48, 6.13], [0.83, 2.97, 3.12], [3.49, 8.41, 6.7], [6.31, 3.61, 5.28], [1.66, 7.96, 0.02], [10.74, 1.7, 6.68], [8.52, 7.56, 4.2], [4.35, 2.34, 7.06], [7.65, 4.56, 10.45], [6.44, 0.96, 4.14], [5.19, 6.17, 8.73], [0.27, 0.46, 4.31], [10.68, 8.49, 6.46], [2.68, 0.78, 3.03], [9.11, 5.06, 4.0], [6.07, 6.52, 3.55], [6.95, 5.05, 7.52], [1.66, 5.38, 3.78], [6.83, 10.91, 1.6], [1.71, 2.63, 10.14], [8.28, 10.22, 10.64], [9.39, 3.28, 1.15], [4.01, 0.3, 5.35], [9.41, 0.63, 1.58], [5.28, 3.99, 0.55]], "Ta": [[6.95, 7.14, 8.03], [9.16, 3.42, 10.24]], "Te": [[2.8, 9.9, 0.8], [2.28, 6.06, 2.07], [10.69, 7.09, 0.64], [8.0, 9.22, 4.88], [5.36, 0.11, 2.7], [9.85, 8.32, 8.14], [0.68, 1.69, 0.27], [2.52, 7.67, 9.46], [5.89, 8.36, 0.34], [7.83, 0.39, 9.32], [4.9, 10.34, 8.08], [8.4, 2.15, 2.25], [4.29, 4.22, 7.6], [0.45, 0.61, 7.98], [4.52, 2.27, 0.27], [5.0, 7.6, 4.78], [0.16, 5.88, 4.91], [8.08, 3.78, 6.71]]}}, "density": {"method": "The volume that VASP's r²SCAN+rVV10 gave after the learned potential's quench.", "known_error": "It was 4% from the measured density (root mean square) in 45 oxide glasses and dense films.", "g_per_cm3": 5.58}, "thermal_conductivity": {"method": "Calculated by the harmonic theory of Allen and Feldman, in r²SCAN+rVV10 without spin, by our plane-wave PAW DFT code. That relaxed the cell's atoms again at its volume, to 0.003 eV/Å, and found its force constants by perturbation theory, at 500 eV and Γ. They were interpolated to 4×4×4 wavevectors, with the long-ranged forces of the Born charges. A mode's diffusivity sums its couplings to the others by the heat flux, and we gave that sum's delta function a Gaussian's standard deviation of 1.1 meV, which is four spacings of the lower half of the modes. The modes have Bose–Einstein statistics, and the structure is frozen at every temperature. Anharmonicity, the long free paths of sound waves, any electrons' heat and a film's interfaces are left out.", "known_error": "It usually reads low, and it failed its check on films. For about 55 bulk oxide glasses at room temperature, it gave a median 0.8 of the measured value, and 0.65 to 1.1 for eight in ten. About a quarter of those were measured as diffusivities, which we multiplied by our own heat capacities. For 19 oxide and nitride films the median was 0.8 too, but that range was 0.5 to 1.6, and it predicted the changes between one laboratory's films no better than assuming none. In–Zn and In–Ga–Zn oxides read 0.45 to 0.75, and no oxide of Hf or Zr could be checked. Other temperatures are nearly unchecked, and the cold values can be much lower still, as Si₃N₄'s was at 100 K.", "at_300_k_w_per_m_k": 0.596, "along_x_y_and_z_at_300_k_w_per_m_k": [0.587, 0.669, 0.531], "by_temperature_w_per_m_k": {"100 K": 0.318, "150 K": 0.424, "200 K": 0.501, "250 K": 0.556, "300 K": 0.596, "400 K": 0.647, "500 K": 0.676, "600 K": 0.693}}, "dielectric_response": {"method": "Perturbation theory in r²SCAN+rVV10 by our DFT code, on a shifted 2×2×2 mesh, with the ions' part from the harmonic modes at Γ. One soft mode can dominate that part in a cell.", "known_error": "These weren't themselves checked against measurements. In 356 oxide cells both constants were a median 2% above those of a method in VASP, whose static constant erred by about 25% against measured oxides. That one was 1.6 to 1.8 times too high for five of nine films with much La or Zr, and only 0.4 to 0.6 of the four highest measured constants, those of Nb₂O₅, SrTa₂O₆, LaLuO₃ and a bismuth borate.", "electronic_dielectric_constant": 4.8, "static_dielectric_constant": 25.1, "mean_born_charges_e": {"Nb": 6.23, "O": -2.37, "Ta": 6.77, "Te": 4.47}}, "run_times": ["r²SCAN+rVV10 relaxation, perturbation theory with a field and Allen–Feldman sums in our DFT code (96 atoms): 658 s on 16 vCPUs (AMD EPYC)."]}